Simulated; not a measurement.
{"formula": "Hf2CuIn", "space_group": "P4/mmm", "property": "plasma frequency and Fermi velocity", "method": {"name": "r²SCAN", "program": "The DFT code and BoltzTraP2 26.3.1", "known_error": "In our tests on 28 metals, its plasma frequencies missed the measured ones by 13% in the median and were mostly too high, most of all in the magnets Fe and FeSn, at 1.7 and 2.6 times the measured."}, "notes": ["BoltzTraP2 interpolated the bands from 1632 irreducible k-points. The sums over the Fermi surface are at 300 K, without spin–orbit coupling. The plasma frequency is Drude's, unscreened. All electrons are taken to have one mean free path λ, which isn't calculated. Correlations that make electrons heavier are left out."], "structure": {"cell": {"a": 3.091, "c": 7.923}, "sites": [["Hf", "2g", 0, 0, 0.2203], ["Cu", "1c", 0.5, 0.5, 0], ["In", "1d", 0.5, 0.5, 0.5]], "relaxed_in": "r²SCAN", "starting_structure": "a calculated one from the Alexandria database"}, "values": {"plasma_frequency_eV": 3.64, "rms_fermi_velocity_1e5_m_per_s": 3.98, "resistivity_times_mean_free_path_1e-16_ohm_m2": 16.3, "lowest_plasma_frequency_eV": 3.27, "highest_plasma_frequency_eV": 3.81, "resistivity_times_mean_free_path_along_best_axis_1e-16_ohm_m2": 13.7, "resistivity_times_mean_free_path_along_worst_axis_1e-16_ohm_m2": 26.5}, "ground_state": {"method": "r²SCAN", "program": "dft", "energy_above_hull_meV_per_atom": 101, "magnetic_order": "none"}, "notes_on_the_results": {"notes": ["The plasma frequency is 3.81 eV in the ab plane and 3.27 along c, with a root mean square of 3.64. On their own k-mesh, these sums have 0.60 states per eV and atom at the Fermi level.", "The resistivity times λ is 13.7 × 10⁻¹⁶ Ω m² in the ab plane and 26.5 along c, with a harmonic mean of 16.3."]}, "run_times": {"this_property": ["r²SCAN single point with band energies, 6 runs (4 atoms, 588 k-points): from 8 s (bands at 105 k-points) to 25 s (bands at 594 k-points) on 4 vCPUs (Intel Xeon), summing to 84 s.", "r²SCAN single point with band energies (4 atoms, 588 k-points, bands at 1,632 k-points): 13 s on 16 vCPUs (Intel Xeon).", "BoltzTraP2, band interpolation and Boltzmann transport, 4 runs (4 atoms, 5 bands): from 6 s (252 irreducible k-points) to 26 s (1,632 irreducible k-points) on 4 vCPUs (AMD EPYC), summing to 47 s.", "Together these used 12 vCPU-minutes."]}}